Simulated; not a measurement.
{"material": "amorphous SiO₂/largely crystalline HfO₂ with an oxide layer of 50% Ra and 50% Yb", "family": "dipole layers between amorphous silica and largely crystalline hafnia", "design": {"dopant": "Yb", "codopant": "Ra", "share": 50}, "added_cations_1e14_per_cm2": {"Ra": 3.63, "Yb": 3.63}, "method": "Learned potentials made this structure. NEP89 quenched the two films, and PET-MAD relaxed them, and then, with every mass set to 25 u, melted the middle of the stack at 5000 K, held it at 3200 K for 4.5 ps, cooled it to 1400 K in 9 ps and then to 100 K, and relaxed it. r²SCAN in VASP at 420 eV (PAW, Γ point, dipole correction) then relaxed it for up to 12 steps, towards 0.12 eV/Å. Atoms tagged 0 stayed where the potentials put them, and those tagged 2 moved as one body. A threshold shift is the vacuum step of a blank, which is the same stack with a layer of HfO₂, less this stack's. The learned potential is poor for open 4f shells, so it melted Lu in place of Yb, and only the DFT relaxation tells the two apart. There Yb is trivalent, with its 4f electrons held in the core, so their levels are left out of the gap. Our DFT code has no PAW file of Eu, Gd or Yb with 4f in the core, so VASP calculated these cells. The undoped ones are our DFT code's.", "check_against_measurements": "This method missed its check: for six elements, differences between mean shifts were 0.32 V off, where 0.25 was allowed and predicting no change gives 0.44. That supports a large change's direction, and not its size. The other quantities are unchecked. No measured shift was compared for Ra. No measured shift was compared for Yb.", "limits": "There is no silicon channel, gate metal or fixed charge, and the layer was put at the interface by hand. The potentials have no explicit long-range electrostatics. PET-MAD's energies favour large dipoles more than r²SCAN's do, so it probably exaggerates differences between layers. The slab's free faces can set its gap. The melt's height is fixed by an assumed volume for each oxide, which the added thickness mostly repeats.", "note": "This is one small glass. Its step scatters from glass to glass by 0.6 to 1.2 V, depending on the layer, so only the mean of many is a prediction. A state's shares are of its weight inside VASP's PAW spheres, and another division would give other shares.", "zero_of_the_shifts": "The blank only adds HfO₂ to HfO₂, which should shift nothing, yet its vacuum step lies 0.26 ± 0.05 V from that of the stack with no layer, for an unknown cause. So the zero of these shifts is unsure by about that much, and those from the blank were mostly more negative than the measured ones.", "threshold_shift_of_all_cells_V": {"mean": -0.791, "standard_error": 0.085, "cells": 128, "mean_from_the_stack_with_no_layer": -0.526}, "r2SCAN": {"vacuum_step_hafnia_less_silica_eV": -0.782, "slab_gap_eV": 3.907, "highest_filled_state_shares": {"Si": 0.0, "O": 0.91, "Hf": 0.0, "Ra": 0.0, "Yb": 0.08}, "lowest_empty_state_shares": {"Si": 0.0, "O": 0.15, "Hf": 0.74, "Ra": 0.03, "Yb": 0.08}, "threshold_shift_V": -0.912, "largest_force_left_eV_per_angstrom": 0.218, "dopants": {"Ra": {"effective_coordination_number": 6.26, "oxygen_bond_angstrom": 2.864, "share_of_its_oxygens_on_Si": 0.28, "share_of_its_oxygens_on_Hf": 0.88}, "Yb": {"effective_coordination_number": 5.32, "oxygen_bond_angstrom": 2.193, "share_of_its_oxygens_on_Si": 0.5, "share_of_its_oxygens_on_Hf": 0.5}}, "Si_O_Si_bridges": 42, "oxygens_on_one_Si": 12, "O_O_bonds": 0}, "structure_from_the_learned_potentials": {"cell_angstrom": [10.5, 10.5, 30.0], "elements": "Si O O O O O Si O O O O O Si Si O Si O O O Si O O O Si O Si Si Si O O Si Si O Si Si Si O O O Si Si O Si O O Si O O O O O Si O Si O O O O Si O Si O Si O O O O O O O O O O O O O O O Hf Hf O O O O O Hf Hf Hf Hf O O O O O O O Hf O Hf Hf O Hf O Hf Hf O O O O O Hf O O O O O O Hf O O O Hf O O Hf Hf O Hf O O Hf O Hf Hf O Hf O O O O O O Hf Hf Ra O Yb O O O Ra O Yb Yb O Yb O Ra O O O Ra", "tags": "110111110011111110000100100001110110001000001000001010101010001011100111111222121221212111212211212222212221112112122112121111122212212211122211111111111111111111", "positions_angstrom": [[9.307, 1.531, 11.879], [5.153, 2.89, 12.171], [5.498, 1.942, 7.955], [5.689, 8.071, 11.894], [7.857, 2.15, 12.362], [4.755, 6.681, 9.871], [3.494, 5.704, 9.674], [3.833, 0.312, 15.416], [8.62, 5.064, 6.855], [3.021, 6.167, 8.161], [9.059, 6.723, 13.904], [7.961, 5.312, 12.056], [4.856, 8.124, 10.56], [6.253, 1.826, 12.867], [6.34, 6.341, 13.968], [1.021, 6.993, 10.746], [8.61, 7.819, 11.285], [2.45, 4.68, 5.952], [6.457, 4.384, 8.184], [3.416, 8.642, 6.416], [3.221, 0.674, 7.595], [8.218, 5.884, 9.422], [1.993, 8.897, 7.212], [6.089, 3.212, 7.133], [10.32, 5.967, 11.036], [8.752, 9.887, 7.477], [2.376, 6.126, 6.646], [6.188, 8.374, 7.967], [5.011, 3.895, 6.129], [3.993, 1.638, 10.073], [3.93, 2.917, 11.105], [2.556, 9.109, 12.179], [9.232, 0.253, 6.178], [8.706, 6.247, 10.93], [2.761, 1.512, 15.45], [0.744, 7.982, 7.739], [3.233, 3.182, 7.948], [9.786, 8.64, 7.65], [2.358, 6.1, 10.744], [7.53, 5.58, 7.971], [8.826, 3.444, 6.756], [0.48, 1.343, 7.795], [0.002, 1.269, 6.236], [3.533, 9.895, 5.386], [3.994, 4.252, 10.183], [3.462, 3.5, 6.348], [7.404, 2.807, 6.285], [4.726, 8.61, 7.349], [8.807, 0.345, 8.796], [3.287, 2.171, 5.442], [3.441, 8.891, 10.792], [3.953, 1.818, 8.497], [9.21, 10.43, 11.912], [2.821, 0.724, 5.989], [2.206, 2.026, 14.077], [9.991, 2.781, 5.829], [5.865, 0.378, 12.322], [9.069, 2.975, 8.298], [7.78, 5.687, 13.647], [6.768, 6.92, 7.549], [9.789, 1.638, 8.856], [0.836, 6.633, 6.808], [1.638, 1.682, 12.624], [7.237, 9.408, 7.303], [3.34, 8.68, 13.49], [9.957, 1.953, 10.423], [0.044, 1.98, 12.852], [3.229, 7.18, 5.735], [1.272, 0.677, 5.475], [0.898, 7.719, 9.32], [6.145, 1.999, 14.49], [5.995, 8.843, 9.543], [1.039, 2.342, 20.472], [0.978, 5.162, 20.319], [8.741, 2.069, 20.898], [10.2, 5.436, 24.565], [2.142, 5.442, 24.604], [7.711, 3.694, 22.796], [2.351, 2.028, 18.125], [0.994, 0.186, 24.185], [1.176, 8.757, 20.5], [10.237, 3.685, 22.608], [2.144, 8.935, 24.604], [7.561, 8.636, 18.931], [4.944, 5.448, 24.546], [0.67, 0.192, 20.537], [3.575, 8.94, 23.07], [1.232, 5.338, 18.14], [5.459, 1.372, 16.381], [7.554, 9.083, 13.594], [4.946, 1.947, 24.548], [5.789, 6.45, 18.994], [10.236, 7.188, 22.608], [4.985, 7.192, 22.588], [4.278, 1.256, 18.2], [2.722, 6.705, 18.506], [8.828, 5.443, 23.092], [8.421, 4.216, 18.813], [8.827, 1.944, 23.092], [0.995, 7.188, 24.187], [7.713, 7.195, 22.797], [6.236, 0.196, 24.18], [4.944, 8.945, 24.544], [4.137, 7.17, 19.853], [0.996, 3.687, 24.187], [2.456, 0.188, 22.786], [4.984, 3.691, 22.591], [3.696, 2.035, 20.872], [8.124, 4.68, 14.893], [3.648, 5.441, 20.938], [6.237, 3.694, 24.179], [10.183, 6.753, 18.641], [6.265, 0.508, 20.002], [7.384, 5.445, 24.609], [0.435, 3.427, 18.219], [2.459, 3.691, 22.789], [10.2, 8.944, 24.564], [8.081, 10.171, 19.982], [7.724, 6.956, 16.902], [2.146, 1.937, 24.604], [6.489, 2.823, 17.191], [6.237, 7.195, 24.176], [8.972, 5.569, 20.933], [4.968, 7.756, 15.997], [4.307, 0.088, 19.978], [9.468, 6.793, 15.869], [6.544, 10.238, 16.642], [3.576, 1.94, 23.072], [7.387, 1.947, 24.614], [7.709, 0.197, 22.798], [2.542, 3.756, 20.647], [7.384, 8.947, 24.61], [3.575, 5.443, 23.072], [6.175, 8.472, 17.408], [2.456, 7.19, 22.785], [8.827, 8.946, 23.09], [9.072, 8.778, 21.018], [2.425, 2.754, 11.704], [0.578, 5.692, 16.31], [4.984, 0.194, 22.591], [10.204, 1.937, 24.56], [10.235, 0.184, 22.605], [0.105, 7.17, 20.612], [9.794, 3.658, 20.192], [2.324, 8.763, 16.527], [3.81, 8.879, 20.958], [7.968, 6.351, 19.033], [4.604, 8.942, 18.61], [10.28, 8.477, 15.369], [2.236, 0.324, 19.265], [5.374, 5.021, 16.052], [1.917, 0.131, 12.221], [9.57, 8.702, 13.258], [7.267, 9.534, 11.482], [1.539, 1.134, 16.495], [5.556, 8.417, 13.975], [9.794, 0.25, 19.162], [9.014, 2.695, 16.318], [2.922, 3.929, 18.686], [1.164, 8.151, 11.939], [3.498, 2.716, 16.271], [6.222, 3.17, 20.02]]}, "structure_after_r2SCAN": {"cell_angstrom": [10.5, 10.5, 30.0], "elements": "Si O O O O O Si O O O O O Si Si O Si O O O Si O O O Si O Si Si Si O O Si Si O Si Si Si O O O Si Si O Si O O Si O O O O O Si O Si O O O O Si O Si O Si O O O O O O O O O O O O O O O Hf Hf O O O O O Hf Hf Hf Hf O O O O O O O Hf O Hf Hf O Hf O Hf Hf O O O O O Hf O O O O O O Hf O O O Hf O O Hf Hf O Hf O O Hf O Hf Hf O Hf O O O O O O Hf Hf Ra O Yb O O O Ra O Yb Yb O Yb O Ra O O O Ra", "tags": "110111110011111110000100100001110110001000001000001010101010001011100111111222121221212111212211212222212221112112122112121111122212212211122211111111111111111111", "positions_angstrom": [[9.48, 1.588, 11.855], [5.358, 2.937, 12.06], [5.498, 1.942, 7.955], [5.851, 8.05, 11.87], [8.047, 2.252, 12.253], [4.839, 6.711, 9.807], [3.567, 5.73, 9.657], [4.26, 0.34, 15.341], [8.62, 5.064, 6.855], [3.021, 6.167, 8.161], [9.389, 6.782, 13.722], [8.16, 5.312, 12.015], [4.97, 8.12, 10.569], [6.467, 1.904, 12.778], [6.666, 6.311, 13.961], [1.127, 7.039, 10.738], [8.752, 7.852, 11.188], [2.45, 4.68, 5.952], [6.457, 4.384, 8.184], [3.416, 8.642, 6.416], [3.221, 0.674, 7.595], [8.269, 5.884, 9.392], [1.993, 8.897, 7.212], [6.089, 3.212, 7.133], [10.447, 5.978, 10.959], [8.752, 9.887, 7.477], [2.376, 6.126, 6.646], [6.188, 8.374, 7.967], [5.011, 3.895, 6.129], [4.005, 1.66, 10.072], [4.062, 2.948, 11.098], [2.709, 9.112, 12.216], [9.232, 0.253, 6.178], [8.833, 6.27, 10.872], [3.165, 1.516, 15.482], [0.744, 7.982, 7.739], [3.233, 3.182, 7.948], [9.786, 8.64, 7.65], [2.481, 6.174, 10.758], [7.53, 5.58, 7.971], [8.826, 3.444, 6.756], [0.48, 1.343, 7.795], [0.002, 1.269, 6.236], [3.533, 9.895, 5.386], [4.053, 4.276, 10.161], [3.462, 3.5, 6.348], [7.404, 2.807, 6.285], [4.726, 8.61, 7.349], [8.807, 0.345, 8.796], [3.287, 2.171, 5.442], [3.574, 8.909, 10.82], [3.953, 1.818, 8.497], [9.348, 10.489, 11.881], [2.821, 0.724, 5.989], [2.343, 1.951, 14.201], [9.991, 2.781, 5.829], [6.087, 0.456, 12.221], [9.069, 2.975, 8.298], [8.121, 5.716, 13.604], [6.768, 6.92, 7.549], [9.789, 1.638, 8.856], [0.836, 6.633, 6.808], [1.824, 1.692, 12.714], [7.237, 9.408, 7.303], [3.511, 8.639, 13.506], [10.103, 1.972, 10.385], [0.224, 2.008, 12.838], [3.229, 7.18, 5.735], [1.272, 0.677, 5.475], [0.961, 7.769, 9.317], [6.409, 2.1, 14.389], [6.054, 8.874, 9.53], [1.748, 2.397, 20.271], [1.645, 5.212, 20.251], [9.542, 2.098, 20.864], [10.997, 5.502, 24.498], [2.94, 5.507, 24.537], [8.508, 3.759, 22.729], [2.89, 2.062, 18.178], [1.792, 0.252, 24.118], [1.844, 8.813, 20.486], [11.034, 3.751, 22.541], [2.941, 9.001, 24.537], [8.15, 8.676, 18.886], [5.742, 5.513, 24.479], [1.271, 0.227, 20.457], [4.372, 9.006, 23.003], [1.815, 5.417, 18.059], [5.93, 1.394, 16.303], [7.734, 9.081, 13.528], [5.743, 2.013, 24.481], [6.395, 6.512, 18.91], [11.034, 7.253, 22.541], [5.783, 7.258, 22.52], [4.837, 1.309, 18.137], [3.275, 6.79, 18.461], [9.625, 5.509, 23.025], [9.048, 4.284, 18.794], [9.625, 2.009, 23.025], [1.792, 7.254, 24.12], [8.51, 7.261, 22.73], [7.033, 0.261, 24.113], [5.742, 9.011, 24.477], [4.749, 7.251, 19.742], [1.794, 3.753, 24.12], [3.254, 0.253, 22.719], [5.782, 3.756, 22.524], [4.379, 2.124, 20.821], [8.646, 4.814, 14.88], [4.355, 5.509, 20.873], [7.035, 3.76, 24.112], [10.797, 6.789, 18.614], [6.918, 0.58, 19.888], [8.182, 5.511, 24.542], [1.019, 3.534, 18.157], [3.257, 3.756, 22.722], [10.997, 9.01, 24.497], [8.705, 10.206, 19.909], [8.312, 6.981, 16.86], [2.944, 2.003, 24.537], [7.036, 2.784, 17.086], [7.035, 7.261, 24.109], [9.689, 5.655, 20.886], [5.45, 7.773, 16.024], [4.958, 0.135, 19.873], [9.914, 6.704, 15.686], [7.01, 10.256, 16.538], [4.374, 2.006, 23.005], [8.185, 2.013, 24.547], [8.506, 0.263, 22.731], [3.22, 3.848, 20.588], [8.182, 9.012, 24.543], [4.373, 5.508, 23.005], [6.752, 8.494, 17.332], [3.254, 7.256, 22.718], [9.624, 9.012, 23.024], [9.783, 8.875, 20.953], [2.62, 2.789, 11.833], [1.108, 5.789, 16.242], [5.781, 0.259, 22.524], [11.002, 2.003, 24.494], [11.033, 0.25, 22.538], [0.793, 7.218, 20.54], [10.464, 3.731, 20.107], [2.757, 8.76, 16.444], [4.544, 8.932, 20.907], [8.592, 6.414, 18.987], [5.226, 8.992, 18.554], [10.612, 8.454, 15.224], [2.886, 0.346, 19.295], [5.84, 4.999, 16.106], [2.088, 0.138, 12.285], [9.771, 8.79, 13.233], [7.418, 9.549, 11.428], [2.042, 1.097, 16.62], [5.813, 8.328, 13.972], [10.401, 0.284, 19.059], [9.586, 2.746, 16.325], [3.53, 3.988, 18.63], [1.294, 8.192, 11.935], [3.942, 2.744, 16.214], [6.793, 3.272, 19.892]]}, "run_times": ["melt and quench of 2 cells with the learned potential PET-MAD, 64 runs (162 atoms): 2,057 to 6,083 s each on 4 vCPUs (AMD EPYC, Intel Xeon).", "r²SCAN relaxation in VASP, 128 runs (162 atoms): 1,213 to 7,098 s each on 16 vCPUs (AMD EPYC, Intel Xeon).", "HSE06 single point in VASP, 4 runs (162 atoms): 1,849 to 2,240 s each on 16 vCPUs (AMD EPYC, Intel Xeon)."]}